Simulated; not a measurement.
{"formula": "Tl2PbOsO6", "space_group": "R-3", "property": "electric field gradients and quadrupole couplings", "method": {"name": "r²SCAN", "program": "dft", "known_error": "These runs use's own PAW data, which differ from the ground state's."}, "notes": ["The gradients are for atoms at rest. Vzz is the tensor's principal value of largest size. A coupling is the size of eQVzz/h, for the isotope's tabulated quadrupole moment Q (Stone, IAEA, INDC(NDS)-0833, 2021).", "Spin–orbit coupling is left out, which can move the gradients at and beside Tl, Pb and Os. In our tests it moved some heavy elements' by next to nothing, and Bi's in Bi₂Se₃ by over half.", "The remaining notes are on the crystal's structure and ground state.", "The ground state's two gaps alone don't show whether spin–orbit coupling has inverted the bands.", "With spin–orbit coupling a gap in r²SCAN is usually too narrow, unless the bands are inverted, so it needn't be nearer the real one than the gap without."], "caution": "The crystal's structure or ground state is in some doubt; see the notes after the results.", "values": {"sites": {"Tl": {"Vzz_1e21_V_per_m2": 7.1, "asymmetry": 0.0}, "Pb": {"Vzz_1e21_V_per_m2": 2.82, "asymmetry": 0.0}, "Os": {"Vzz_1e21_V_per_m2": -1.53, "asymmetry": 0.0, "Vzz_axis": "along c", "isotope": "189Os", "quadrupole_coupling_size_MHz": 31.8, "highest_NQR_line_MHz": 15.9}, "O": {"Vzz_1e21_V_per_m2": 2.42, "asymmetry": 0.6, "isotope": "17O", "quadrupole_coupling_size_MHz": 1.5, "highest_NQR_line_MHz": 0.423}}}, "structure": {"cell": {"a": 6.188, "c": 13.946}, "sites": [["Tl", "6c", 0, 0, 0.2524], ["Pb", "3a", 0, 0, 0], ["Os", "3b", 0, 0, 0.5], ["O", "18f", 0.0657, 0.4535, 0.2445]], "relaxed_in": "r²SCAN", "starting_structure": "a calculated one, made by putting other elements into a structure from the Materials Project or the Crystallography Open Database and relaxing it with the learned potential PET-OMat"}, "ground_state": {"method": "r²SCAN", "program": "dft", "energy_above_hull_meV_per_atom": 55, "magnetic_order": "none"}, "notes_on_the_results": {"notes": ["By Löwdin's projections in the DFT code, Os's d orbitals hold 5.43 electrons, and dxy + dx²−y² − (dxz + dyz)/2 − dz² is −0.01, with z along the axis of Vzz. These counts move charge from anions to cations, so they compare only between sites with like neighbours, and to about 0.03 electron. A positive imbalance makes Vzz more positive, but uneven p orbitals, which aren't counted, often outweigh it.", "We haven't compared a gradient at Tl, Pb and Os with measurement, so the known error doesn't cover it.", "The remaining notes are on the crystal's structure and ground state.", "In r²SCAN, a gap as narrow as this crystal's is often half the real one, or less."]}, "run_times": {"this_property": ["r²SCAN single point with electric field gradients (10 atoms, 7×7×7 k-mesh): 12 s on 4 vCPUs (Intel Xeon).", "r²SCAN single point (10 atoms, 7×7×7 k-mesh): 19 s on 4 vCPUs (Intel Xeon).", "Together these used 2.1 vCPU-minutes."]}}